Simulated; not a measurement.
{"formula": "InGaAs2", "space_group": "I-42d", "property": "dielectric response", "method": {"name": "r²SCAN perturbation theory for the field, and r²SCAN+rVV10 finite displacements for the vibrations, at 0 K", "program": "dft", "known_error": "In our tests against measurements, in r²SCAN, electronic permittivities of main-group and closed-shell compounds were typically 4% too high (65 crystals), and static ones under 20 were 4% off (85, mostly measured at room temperature)."}, "notes": ["In our tests on crystals that have gaps under 1.5 eV and no Pb or Bi, the electronic permittivity was up to 40% off.", "The indices and the reflectance, at normal incidence, hold well below the gap and above the vibrations, and the polarisability is by Clausius and Mossotti's relation. A single permittivity is a mean over directions, and the single index and the reflectance follow from the mean electronic permittivity. The principal indices are listed lowest first, and the birefringence is their spread.", "Tensors have x along a and y in the plane of a and b, and a Born tensor is that of the atom at its site's listed position, with a row for each direction of the field.", "The listed frequencies are harmonic, at Γ and transverse, with each degenerate set given once. Stability away from Γ wasn't calculated.", "The static permittivity is for a cell that keeps its shape, so it leaves out any part from a piezoelectric strain."], "caution": "The crystal's structure or ground state is in some doubt; see the notes after the results.", "values": {"static_permittivity": 14.8, "electronic_permittivity": 12.3, "ionic_permittivity": 2.48, "refractive_index": 3.51, "principal_refractive_indices": [3.496, 3.512, 3.512], "birefringence": 0.016, "reflectance_below_the_gap": 0.309, "electronic_polarisability_Å3_per_formula_unit": 19.0, "static_permittivity_tensor": [[14.8, 0, 0], [0, 14.8, 0], [0, 0, 14.7]], "electronic_permittivity_tensor": [[12.3, 0, 0], [0, 12.3, 0], [0, 0, 12.2]], "born_charges_e": [{"site": "In", "mean": 2.5, "tensor": [[2.54, -0.08, 0], [0.08, 2.54, 0], [0, 0, 2.42]]}, {"site": "Ga", "mean": 2.27, "tensor": [[2.23, 0.08, 0], [-0.08, 2.23, 0], [0, 0, 2.35]]}, {"site": "As", "mean": -2.38, "tensor": [[-2.37, 0, 0], [0, -2.39, 0.18], [0, 0.15, -2.38]]}], "infrared_active_frequencies_cm-1": [61, 80, 97, 175, 219, 223, 239, 251, 262], "permittivity_that_each_adds": [0.0, 0.04, 0.05, 0.09, 0.25, 0.47, 0.45, 0.79, 0.32], "other_optical_frequencies_cm-1": [79, 190, 191, 202, 211, 251], "highest_polar_longitudinal_frequency_cm-1": 275}, "measured": ["Measured on Ga0.5In0.5As (alloy, F-43m): zone-centre LO phonon 28.9 meV (film, 300 K, InAs-like mode, infrared reflection).", "Measured on Ga0.5In0.5As (alloy, F-43m): zone-centre LO phonon 33.8 meV, or 273 cm⁻¹ (film, 300 K, GaAs-like mode, infrared reflection)."], "structure": {"cell": {"a": 5.875, "c": 11.656}, "sites": [["In", "4a", 0, 0, 0], ["Ga", "4b", 0, 0, 0.5], ["As", "8d", 0.2757, 0.25, 0.125]], "relaxed_in": "r²SCAN+rVV10", "starting_structure": "a calculated one from the Alexandria database"}, "ground_state": {"method": "r²SCAN+rVV10", "program": "dft", "energy_above_hull_meV_per_atom": 8, "magnetic_order": "none"}, "notes_on_the_results": {"notes": ["Of the 2.48 that the ions add to the mean permittivity, 0.79 comes from the vibration at 251 cm⁻¹ (kinetic energy 53% As and 46% Ga), 0.47 from that at 223 cm⁻¹ (69% As and 29% In) and 0.45 from that at 239 cm⁻¹ (56% As and 36% Ga). The lowest vibration that adds 0.1 or more is at 219 cm⁻¹ (67% As and 33% In), and adds 0.25. The polar vibrations' mean frequency, weighted by what each adds and taken over inverse squares, is 236 cm⁻¹. That leaves out those under 175 cm⁻¹, which together add only 0.09.", "The lowest optical vibration's kinetic energy is 53% In, 34% As and 13% Ga, and the highest one's 57% As and 43% Ga.", "The remaining notes are on the crystal's structure and ground state.", "Only estimates put some other structures of this formula higher, so one may still be lower. They rest partly on a stored DFT result in the DFT code's r²SCAN, shifted by a fit to the scale of the DFT code's r²SCAN+rVV10, and partly on a structure that a learned potential relaxed, and DFT didn't.", "At its size, the gap in r²SCAN+rVV10 is typically 20 to 40% too narrow, by our tests, and can be under half the real one."]}, "run_times": {"this_property": ["r²SCAN+rVV10 finite-difference Γ-point phonons with their ground state (8 atoms, 200 k-points): 3.7 min on 16 vCPUs (Intel Xeon).", "r²SCAN DFPT permittivity and Born charges with their ground state, 2 runs (8 atoms): 42 min (200 k-points, 6,240-point k-mesh for the field's response in a reduced basis) and 1.7 h (800 k-points, 10,800-point k-mesh for the field's response in a reduced basis) on 32 vCPUs.", "Together these used 79 vCPU-hours."]}}